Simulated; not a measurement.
{"formula": "Y2CuAu", "space_group": "P2_1/m", "property": "optical response and colour of a metal", "method": {"name": "r²SCAN", "program": "dft", "known_error": "In our tests on 21 metals, its reflectance near 633 nm missed the measured one by 4 percentage points in the median, but by 19 to 28 in copper, TiN and AuAl₂, and in an earlier test by 38 in VN."}, "notes": ["The spectrum is that of independent particles, without local fields or spin–orbit coupling. The free electrons' damping isn't calculated, but taken as 0.1 eV. The transitions between bands are smeared by 0.1 eV, and their lifetimes, which would smooth peaks and dips, are left out.", "A reflectance is a flat surface's at normal incidence, and the colour is that of its mirror reflection in daylight. They and ε are means over polarisations. The film is free-standing and has that mean ε, and the sunlight is AM1.5G. The sphere is far smaller than the wavelength, and a value for a range is a mean over photon energy.", "r²SCAN puts the filled d bands of Cu and Au too high, so any transitions from them begin too low, in a true metal by some tenths of an eV.", "The lowest plasmon is taken as the first energy at which ε₁ rises through zero with an ε₂ under 2, or under 5 if that zero is sharp. The strongest peak of energy loss can lie far higher. Over 8 eV ε₁ often grazes zero, so the plasmon can be many eV wide, and another zero could have counted. Its energy hasn't been tested against measurement."], "caution": "The crystal's structure or ground state is in some doubt; see the notes after the results.", "structure": {"cell": {"a": 5.713, "b": 4.553, "c": 7.481, "beta": 110.76}, "sites": [["Y", "2e", 0.2166, 0.25, 0.4279], ["Y", "2e", 0.2274, 0.25, 0.9287], ["Cu", "2e", 0.6553, 0.25, 0.2943], ["Au", "2e", 0.6591, 0.25, 0.788]], "relaxed_in": "r²SCAN", "starting_structure": "a calculated one from the Alexandria database"}, "values": {"unscreened_plasma_energy_of_free_electrons_eV": 3.42, "least_unscreened_plasma_energy_over_polarisations_eV": 3.05, "polarisation_of_plasmon_and_onset": "in the direction in which the crystal conducts best", "lowest_plasmon_eV": 12.12, "interband_onset_eV": null, "reflectance_percent": {"450 nm": 43, "550 nm": 60, "633 nm": 63, "650 nm": 64}, "permittivity_at_633_nm": {"ε1": -9.4, "ε2": 12}, "interband_ε2": {"0.5 eV": 82, "0.75 eV": 55, "1 eV": 38, "1.25 eV": 30, "1.5 eV": 22, "2 eV": 12, "3 eV": 5.9, "5 eV": 4.1}, "plasmonic_quality_−ε1/ε2_at_633_nm": 0.76, "colour_CIELAB": {"L*": 81, "a*": -1, "b*": 16, "C*": 16}, "sunlight_absorbed_by_an_opaque_piece_percent": 37, "daylight_through_a_10_nm_film_percent": 41, "width_of_hyperbolic_range_eV": 0.0, "absorption_of_a_small_sphere_in_water_um2_per_um3": {"400 to 700 nm": 30, "700 to 1350 nm": 5.4}, "mean_interband_ε2_from_800_to_2500_nm": 43}, "ground_state": {"method": "r²SCAN", "program": "dft", "energy_above_hull_meV_per_atom": 4, "magnetic_order": "none"}, "notes_on_the_results": {"notes": ["The free electrons' plasma energy is 3.42 eV (3.6 along b, 3.6 at 11° from c and 3.0 at 32° from a). The plasmon is given for light polarised in the direction in which the crystal conducts best. That polarisation's ε₁ first rises through zero at 2.43 eV, but with an ε₂ of 4.7 that is too damped to count as a plasmon. With such a loss a zero counts only if its width is under a fifth of its energy, and this one's width is 0.70 eV. The lowest zero that is sharp, or has little loss, is the plasmon at 12.12 eV.", "Up to 8 eV, the mean ε₂ of the transitions between bands has local peaks of 7.3 at 3.8 eV and 5.8 at 6.0 eV. For light polarised in the direction in which the crystal conducts best, the ε₂ of the transitions between bands is already over 1 at 0.3 eV, the lowest energy that is looked at, so no onset is given. A clear window, in which it stays under 1 just above the plasmon, is looked for only where the plasmon lies under 5 eV.", "At 633 nm, by axis, ε is −14 + 15i at 35° from a, −10 + 13i at 14° from c and −4.3 + 9.2i along b. Depending on the polarisation, the reflectance runs from 53 to 70%, a contrast of 17 points.", "Between 0.5 and 5 eV, a small sphere of it in water absorbs with its most prominent peak at 4.80 eV, where its cross-section for each volume is 73 μm² per μm³ and ε is −1.3 + 4.8i for the polarisation that absorbs most. The sphere's plasmon needs ε₁ near −3.5 and a small ε₂.", "From 2.43 eV to 4.99 eV, ε₁ is negative for one polarisation and positive for another, and that is the widest of several such stretches. But to count as hyperbolic it has to be larger in size than ε₂ in both, and no such range is 0.05 eV wide. Within that stretch it comes nearest at 2.91 eV, where ε is −3.8 + 5.5i nearly perpendicular to the ab plane and 4.1 + 5.9i along b.", "The remaining notes are on the crystal's structure and ground state.", "Learned potentials relaxed some other structures of this formula and put them higher, and DFT didn't calculate them, so one may still be lower."]}, "run_times": {"this_property": ["r²SCAN single point with independent-particle optics (8 atoms, 320 k-points, 160-point k-mesh for the optics, 133 bands, k·p interpolation between the k-points): 2.1 min on 4 vCPUs (AMD EPYC)."]}}